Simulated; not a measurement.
{"fragment": "SiF3I", "formula": "SiF3I", "face": "C49-TiSi₂(021)", "about": "Part of a network of reactions for the thermal atomic layer deposition of TiSi2 on itself. The slab was cut from the crystal at rev-vdW-DF2's lattice (a = 3.537, b = 13.585, c = 3.572 Å), and is 8.6 Å thick, with its lowest 56% of atoms held and Si outermost. In rev-vdW-DF2 it had the lowest surface energy, by only 0.1%, of 34 endings of 9 low-index faces that aren't polar, each in its smallest cell, at chemical potentials midway between those of the film's equilibria with its two neighbouring solids. In rev-vdW-DF2's tests of this slab with Cl, CO and an adatom, a finer k-mesh than the energies' moved an energy of adsorption by up to 0.010 eV (0.7%), a wider cell (where the site was the same) by 0.01 eV (0.8%), and more held layers by 0.04 eV (3.3%), where the percentages are of those energies' mean size. By rev-vdW-DF2's static energies this ending would take up more Si even at the film's Si-poor limit, so a lone fragment here binds to a face that would probably be partly covered. The solid TiSi2 of a cycle's reactions is the usual form, against which this one's static energy is -0.015 eV an atom in rev-vdW-DF2. The film is taken to be this form of the crystal, though it may grow in another, or be amorphous.", "method": "Plane-wave PAW DFT. rev-vdW-DF2 made the structures and vibrations, from starts that learned potentials proposed, and r²SCAN+rVV10, optB88-vdW and RPBE are single points on those structures. optB88-vdW is close kin to rev-vdW-DF2, so their agreement shows little, and RPBE has no dispersion, so it binds large fragments too weakly. A star marks what is adsorbed. Each fragment is alone in its cell on a clean face, where a film that grows is crowded and rough. Energies are electronic, with no zero-point energy unless they say so. The slab is Ti30Si60, with its lowest 50 atoms held, in a cell of 1.36 nm² by 27.5 Å, with a dipole correction. Its k-mesh is 2×2 shifted for structures and 3×3 for energies, which are extrapolated from a Gaussian smearing of 0.2 eV. Each energy had a search for lower electronic states. rev-vdW-DF2's also tested for a magnet, and the other methods have spin only where it found one. Free molecules and solids were relaxed in rev-vdW-DF2 too, in cells and meshes of their own, and each method has one cutoff for them and the slab. Atoms count as bonded within 1.22 times the sum of their covalent radii plus 0.1 Å, and hollows of different stacking aren't told apart. Wavenumbers are with the slab held still, so by the reduced mass the stretch of a bond to one of its atoms is too low, by up to about half where that atom is much the lighter.", "search": "The learned potential PET-MAD relaxed 112 starts, which were made by bringing the free molecule down onto the face, so a form that lies behind a barrier isn't among them. It then tried 96 changes to the lowest. Another learned potential relaxed 144 more starts. DFT relaxed 5 of the proposed structures.", "known_errors": ["Against 9 binding energies of H, O and small molecules on Ru, Rh and Ir, derived from measurements, the mean absolute error was 0.33 eV (29% of the mean size) in rev-vdW-DF2, 0.49 (43%) in r²SCAN+rVV10, 0.33 (29%) in optB88-vdW and 0.29 (25%) in RPBE. In rev-vdW-DF2, all of them were too strong. RPBE's error is mostly that of NH₃ and two alkanes, which it binds too weakly or not at all. In rev-vdW-DF2, 7 differences between them of over 0.2 eV (0.61 on average) were 25% off, and 100% had the right sign. So rev-vdW-DF2 missed our pass mark (0.2 eV and 25%, with differences under 50% off and 85% right in sign). Trends between faces are barely tested. No measured case had a halogen, a precursor or a large ligand, or was on Mo or a compound.", "A random 75 early fragments were searched again, about three times as hard and from another seed. In rev-vdW-DF2 that found a state over 0.1 eV lower (3% of a mean formation energy) in 6 of them, by at most 0.8 eV. The larger ones among them had had about 50 to 65 starts on PET-MAD, where later ones have 112."], "adsorption_energy_eV": {"reaction": "SiF3I(g) → SiF3I*", "rev-vdW-DF2": -0.3, "r²SCAN+rVV10": -0.33, "optB88-vdW": -0.4, "RPBE": 0.14, "range": "0.54 eV, 185% of their mean size (0.10 eV without RPBE)", "signs": "differ, but only by RPBE's"}, "formation_energy_eV": {"reaction": "3 HF(g) + SiH4(g) + HI(g) → SiF3I* + 4 H2(g)", "rev-vdW-DF2": -4.73, "r²SCAN+rVV10": -5.07, "optB88-vdW": -5.0, "RPBE": -3.84, "range": "1.23 eV, 26% of their mean size (0.34 eV without RPBE)", "signs": "agree"}, "desorption": {"about": "Whole, by detailed balance with an ideal gas, assuming that every collision sticks with no barrier, on 15 sites a nm². It may react sooner. The adsorbate's atoms vibrate harmonically on a rigid slab, with imaginary modes and those under 50 cm⁻¹ raised to that, which understates the entropy of what is loosely bound.", "°C": [200, 300, 400], "rev-vdW-DF2_zero_point_change_on_adsorbing_eV": 0.02, "free_energy_of_adsorption_at_10_Pa_eV": {"r²SCAN+rVV10": [0.89, 1.13, 1.37], "optB88-vdW": [0.83, 1.07, 1.31]}, "log10_rate_constant_per_s": {"r²SCAN+rVV10": [13.2, 13.7, 13.9], "optB88-vdW": [12.6, 13.1, 13.4], "range": [0.6, 0.6, 0.5]}, "unbound_at_this_structure_or_too_weakly_bound_for_a_rate_in": ["rev-vdW-DF2", "RPBE"]}, "in_rev-vdW-DF2": {"bonded": "no bond to the slab", "bonds_to_the_slab_Å": "none, and the nearest contact is 3.76 Å", "own_bonds_Å": {"F1–Si2": 1.58, "Si2–F3": 1.59, "Si2–F4": 1.58, "Si2–I5": 2.4}, "bader_charge_e": -0.04, "bader_charges_e": {"F1": -0.84, "Si2": 3.02, "F3": -0.86, "F4": -0.85, "I5": -0.51}, "work_function_eV": {"clean": 4.95, "with_it": 4.95}, "largest_move_of_a_slab_atom_Å": 0.01, "wavenumbers_cm-1": "4 9 13 23 30 33 166 170 228 301 310 446 804 937 945", "structure_Å": "F1 0.00 0.00 5.12; Si2 0.42 -0.18 3.61; F3 -0.91 -0.37 2.76; F4 1.12 1.17 3.14; I5 1.89 -2.06 3.35"}, "run_times": ["a search for a fragment's poses with the learned potential PET-MAD (95 atoms): 518 s on 16 vCPUs (AMD EPYC).", "relaxations with a learned potential, and not DFT (95 atoms): 16 s on one shared H100.", "rev-vdW-DF2 relaxation of a slab, 6 runs (90 to 95 atoms): 52 to 470 s each on 16 vCPUs (AMD EPYC, Intel Xeon).", "rev-vdW-DF2 single point on a slab, with a search for lower electronic states, 3 runs (90 to 95 atoms): 22 to 1,009 s each on 16 vCPUs (AMD EPYC, Intel Xeon).", "r²SCAN+rVV10 single point on a slab, with a search for lower electronic states, 2 runs (90 to 95 atoms): 124 to 266 s each on 16 vCPUs (AMD EPYC, Intel Xeon).", "optB88-vdW single point on a slab, with a search for lower electronic states, 2 runs (90 to 95 atoms): 68 to 89 s each on 16 vCPUs (AMD EPYC, Intel Xeon).", "RPBE single point on a slab, with a search for lower electronic states, 2 runs (90 to 95 atoms): 38 to 82 s each on 16 vCPUs (AMD EPYC).", "rev-vdW-DF2 force constants of an adsorbate by finite differences in the DFT code (95 atoms): 766 s on 16 vCPUs (Intel Xeon)."]}